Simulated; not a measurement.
{"formula": "Er2SiO5", "space_group": "P2_1/c", "property": "lattice thermal conductivity", "of": {"temperature_K": 300}, "method": {"name": "the phonons' Boltzmann equation with three-phonon, four-phonon and isotope scattering, and wave-like tunnelling between branches, on forces from r²SCAN", "program": "Our DFT code, phono3py 4.13 and FourPhonon 1.3, with our own scripts for the force constants", "known_error": "In our test of r²SCAN near 300 K on 44 crystals that are bonded in three dimensions, it lay typically 13% above single crystals' measured values and 50% above polycrystals', and one in ten was off by a factor of 2."}, "notes": ["The conductivity is a mean over directions, for the perfect lattice as it is at 0 K, whether or not that survives to this temperature.", "The force constants were fitted to the forces in 70 randomly displaced supercells, with Born charges found by perturbation theory in our DFT code with r²SCAN.", "The strongest bonds set the cubic forces' share, which says little of a loosely held atom.", "The carriers' medians are weighted by the heat that each mode carries, and that of the free path needn't be the product of the other two. These medians follow whichever modes still carry the heat, so more scattering can raise them.", "Branches are counted from the lowest at each wavevector.", "The phonons' mesh has 175 wavevectors, and a listed mode's share of the heat is that of all its equivalent wavevectors together. The modes nearest Γ also stand for the longer waves that the mesh misses, so their shares, and those of the lowest frequencies, depend on the mesh.", "Tunnelling between branches is in the conductivity, and is left out of the shares of the heat and of the medians.", "The 4f levels of Er, which scatter phonons and hold heat in a real crystal, are left out.", "An element's sites are numbered in the order in which the structure lists them.", "Wavevectors q are in the reciprocal axes of the conventional cell.", "Our tests of these vibrations against measurement had no crystal with a partly filled 4f shell in the core.", "The remaining notes are on the crystal's structure and ground state.", "A real form can lie above another if it is made at high pressure or temperature. DFT can also misrank two forms, as r²SCAN puts rutile above anatase, and hcp Co above bcc.", "Er is calculated as trivalent, with its 4f electrons held in the core, so their moment and levels are left out. Its PAW file is pslibrary's, regenerated with an added f projector that was set by agreement with VASP.", "The gap in r²SCAN is usually too narrow, but the 4f levels that are left out, above all Pr's and Tb's, can really lie inside a wide gap, and make the real one narrower still."], "values": {"conductivity_W_per_m_K": 2.8, "conductivity_by_axis_W_per_m_K": {"a": 2.2, "b": 3.1, "c": 3.3}, "principal_conductivities_W_per_m_K": [1.9, 3.1, 3.3], "isotopically_pure_conductivity_W_per_m_K": 2.8, "conductivity_in_100_nm_grains_W_per_m_K": 2.2, "conductivity_by_axis_within_one_100_nm_grain_W_per_m_K": {"a": 1.8, "b": 2.4, "c": 2.5}, "frequency_below_which_heat_is_carried_in_100_nm_grains_cm-1": {"50%": 64, "90%": 277}, "percent_of_heat_by_the_lowest_three_branches_in_100_nm_grains": 61, "lattice_thermal_diffusivity_mm2_per_s": 1.1, "isochoric_heat_capacity_MJ_per_m3_K": 2.47, "heat_carriers": {"median_free_path_nm": 21, "median_speed_km_per_s": 2.7, "median_lifetime_ps": 7.1, "percent_of_heat_capacity_that_carries_half_the_heat": 0.67}, "frequency_below_which_heat_is_carried_cm-1": {"50%": 57, "90%": 191}, "percent_of_heat_by_frequency_cm-1": {"0 to 50": 40, "50 to 100": 37, "100 to 150": 9, "150 to 200": 4, "200 to 250": 1, "250 to 300": 1, "300 to 350": 1, "350 to 400": 1, "over 400": 5}, "percent_of_heat_by_branch": {"1": 19, "2": 31, "3": 20, "4": 3, "5": 1, "6": 1, "7 to 96": 25}, "modes_that_carry_the_most_heat": [{"branch": 2, "at": "q = (0, 1/5, 0)", "equivalent_wavevectors": 2, "frequency_cm-1": 33, "speed_km_per_s": 3.1, "lifetime_ps": 42, "percent_of_heat": 4.9}, {"branch": 3, "at": "q = (0, 1/5, 0)", "equivalent_wavevectors": 2, "frequency_cm-1": 57, "speed_km_per_s": 5.2, "lifetime_ps": 13, "percent_of_heat": 4.2}, {"branch": 2, "at": "q = (1/5, 0, −1/7)", "equivalent_wavevectors": 2, "frequency_cm-1": 31, "speed_km_per_s": 3.4, "lifetime_ps": 34, "percent_of_heat": 3.2}, {"branch": 3, "at": "q = (1/5, 0, 0)", "equivalent_wavevectors": 2, "frequency_cm-1": 40, "speed_km_per_s": 4.9, "lifetime_ps": 15, "percent_of_heat": 3.1}, {"branch": 2, "at": "q = (0, 0, 1/7)", "equivalent_wavevectors": 2, "frequency_cm-1": 23, "speed_km_per_s": 3.2, "lifetime_ps": 35, "percent_of_heat": 2.9}, {"branch": 3, "at": "q = (0, 0, 1/7)", "equivalent_wavevectors": 2, "frequency_cm-1": 41, "speed_km_per_s": 5.3, "lifetime_ps": 13, "percent_of_heat": 2.8}, {"branch": 2, "at": "q = (1/5, 1/5, 0)", "equivalent_wavevectors": 4, "frequency_cm-1": 38, "speed_km_per_s": 2.8, "lifetime_ps": 19, "percent_of_heat": 2.7}, {"branch": 1, "at": "q = (1/5, 0, −1/7)", "equivalent_wavevectors": 2, "frequency_cm-1": 31, "speed_km_per_s": 3.2, "lifetime_ps": 27, "percent_of_heat": 2.4}], "heat_capacity_weighted_anharmonic_linewidth_percent_of_frequency": 2.4, "cubic_forces_at_classical_thermal_displacements_percent_of_harmonic": 13, "four_phonon_percent_of_heat_carrying_phonons_scattering": 12, "tunnelling_percent_of_conductivity": 16}, "measured": ["Measured on Er2SiO5 (C2/c): thermal conductivity 2.7 W/(m K) (polycrystal, 295 K, approximate measured value quoted from Tian 2016).", "Measured on Er2SiO5 (C2/c): thermal conductivity 1.3 W/(m K) (polycrystal, 295 K, hot disk)."], "structure": {"cell": {"a": 8.989, "b": 6.757, "c": 6.625, "beta": 105.17}, "sites": [["Er", "4e", 0.0292, 0.1242, 0.2318], ["Er", "4e", 0.371, 0.1389, 0.0495], ["Si", "4e", 0.2992, 0.5905, 0.0224], ["O", "4e", 0.1131, 0.1187, 0.9365], ["O", "4e", 0.114, 0.6371, 0.9894], ["O", "4e", 0.2905, 0.0704, 0.3314], ["O", "4e", 0.3734, 0.0536, 0.7189], ["O", "4e", 0.3953, 0.7124, 0.5151]], "relaxed_in": "r²SCAN", "starting_structure": "a measured one from the Crystallography Open Database"}, "ground_state": {"method": "r²SCAN", "program": "our DFT code", "energy_above_hull_meV_per_atom": 14, "magnetic_order_without_4f_moments": "none"}, "notes_on_the_results": {"notes": ["The direction of the lowest principal value lies 12° from the normal to b and c.", "The conductivity would be 12% higher without four-phonon scattering, and unchanged in the relaxation-time approximation.", "Our own correction for the longest sound waves, which phono3py's mesh samples poorly, gives 15% of the conductivity.", "The grains' walls are taken to scatter every phonon. The conductivity in grains includes 0.46 W/(m K) of tunnelling, which was calculated again with the walls' scattering added to the modes' widths. The values by axis within one grain include tunnelling.", "Tunnelling isn't calculated again for the mean values without four-phonon scattering and with one isotope of each element, but is held at 0.46 W/(m K).", "By the fitted force constants, the lowest optical mode at Γ is 69 cm⁻¹, moving the atoms mostly along b, with 55% of its kinetic energy on Er (55% on Er2) and 36% on O (19% on O4 and 15% on O5); and the lowest mode of the waves that double the cell, at q = (1/2, 0, 0), is 29 cm⁻¹, moving the atoms mostly along c, with 83% of its kinetic energy on Er (45% on Er2 and 38% on Er1) and 13% on O. Under 40 cm⁻¹ the fit can be off by tens of cm⁻¹, and can hide a weak instability. A mode can be low because its atoms are heavy, so these shares needn't show which atom is held most loosely.", "A separate calculation of its harmonic spectrum, by frozen waves, found no imaginary mode at its own wavevectors.", "The remaining notes are on the crystal's structure and ground state.", "The crystal lies 14 meV per atom above another structure of this formula, one from the Materials Project in space group C2/c."]}, "run_times": {"this_property": ["Drawing of randomly displaced supercells: 6 s on 4 vCPUs (AMD EPYC).", "Our DFT code, r²SCAN single point, 74 runs: from 11 s (128 atoms, 2 k-points) to 61 s (160 atoms, 4 k-points) on 16 vCPUs, summing to 32 min.", "Our DFT code, r²SCAN DFPT permittivity and Born charges with their ground state (32 atoms, 24 k-points, 96-point k-mesh for the field's response in a reduced basis): 4.5 min on 16 vCPUs (Intel Xeon).", "phono3py and FourPhonon, phonon Boltzmann transport with three-phonon scattering and randomly sampled four-phonon processes, after a fit of force constants to given forces (32 atoms, 175 three-phonon q-points): 9.0 min on 16 vCPUs (Intel Xeon).", "Together these used 12 vCPU-hours."]}}